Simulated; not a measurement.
{"formula": "CaZn2BiSb", "space_group": "P3m1", "property": "relaxed structure and formation energy", "method": {"name": "r²SCAN+rVV10", "program": "our DFT code"}, "notes": ["A learned potential took the relaxation's first steps, and DFT finished it. No distortion of lower symmetry was looked for, except any that an order of spins or orbitals brings, so the crystal may be unstable against one.", "The values with spin–orbit coupling rest on a further run, with no atom moved. All the others leave it out. In our tests on six compounds, our DFT code and VASP differed by 0.01 eV per atom on average in the coupling's effect on the formation energy.", "The hull is built from a list of measured and predicted phases of these elements, in the same method. Most of those were relaxed by a learned potential and then loosely by DFT, which in a few left the potential's cell as it was.", "Without spin–orbit coupling, which lowers free atoms of Tl, Pb, Bi and Po, the cohesive energy is too high.", "The states at the Fermi level are averaged over about 0.1 eV.", "A label such as Zn1 counts that element's sites, in the structure's order.", "Our list of phases has no other structure of this formula, so none was compared."], "values": {"formation_energy_eV_per_atom": -0.451, "energy_above_hull_meV_per_atom": 42, "cohesive_energy_eV_per_atom": 2.64, "band_gap_eV": 0.0, "states_at_fermi_level_per_eV_per_atom": 0.02, "unenhanced_sommerfeld_coefficient_mJ_per_K2_per_mol_of_atoms": 0.06, "density_g_per_cm3": 6.41, "volume_Å3_per_atom": 25.98, "magnetic_order": "none", "formation_energy_with_spin_orbit_eV_per_atom": -0.439, "band_gap_with_spin_orbit_eV": 0.0, "states_at_fermi_level_with_spin_orbit_per_eV_per_atom": 0.04, "dimensions_of_bonding": 3, "is_polar": true, "nearest_neighbours_Å": {"Zn–Sb": 2.71, "Zn–Bi": 2.74, "Ca–Sb": 3.2}, "neighbours": {"Ca": "3 Sb at 3.20 Å, 3 Bi at 3.23 Å and 6 Zn (3 at 3.73 and 3 at 3.84 Å)", "Zn1": "3 Sb at 2.71 Å, 1 Bi at 2.85 Å, 3 Zn at 3.23 Å and 3 Ca at 3.73 Å", "Zn2": "3 Bi at 2.74 Å, 1 Sb at 2.75 Å and 3 Zn at 3.23 Å", "Bi": "4 Zn (3 at 2.74 and 1 at 2.85 Å) and 3 Ca at 3.23 Å", "Sb": "4 Zn (3 at 2.71 and 1 at 2.75 Å) and 3 Ca at 3.20 Å"}, "lowest_mixture_of_other_formulas": [{"formula": "Ca11Zn6Sb12", "space_group": "C2/m", "share_of_atoms": 0.447, "formation_energy_eV_per_atom": -0.919, "structure_is_by_analogy": true}, {"formula": "Ca4Zn51", "space_group": "R-3", "share_of_atoms": 0.315, "formation_energy_eV_per_atom": -0.193, "structure_is_from": "the Materials Project"}, {"formula": "Bi", "share_of_atoms": 0.2}, {"formula": "CaZn2Sb2", "space_group": "P-3m1", "share_of_atoms": 0.038, "formation_energy_eV_per_atom": -0.552, "structure_is_from": "the Materials Project"}], "energy_above_that_mixture_meV_per_atom": 42}, "structure": {"cell": {"a": 4.481, "c": 7.468}, "sites": [["Ca", "1a", 0, 0, 0], ["Zn", "1b", "1/3", "2/3", 0.3602], ["Zn", "1c", "2/3", "1/3", 0.62], ["Bi", "1b", "1/3", "2/3", 0.7413], ["Sb", "1c", "2/3", "1/3", 0.2523]], "relaxed_in": "r²SCAN+rVV10", "before_relaxation": {"source": "a calculated one from the Open Quantum Materials Database", "space_group": "P3m1", "cell": {"a": 4.546, "c": 7.54}, "sites": [["Ca", "1a", 0, 0, 0], ["Zn", "1b", "1/3", "2/3", 0.3588], ["Zn", "1c", "2/3", "1/3", 0.6183], ["Bi", "1b", "1/3", "2/3", 0.7417], ["Sb", "1c", "2/3", "1/3", 0.2489]]}}, "notes_on_the_results": {"notes": ["The formation energy is relative to fcc Ca, hcp Zn, rhombohedral Bi and rhombohedral Sb.", "No lower state came from starting with parallel spins.", "It has no gap, as the valence and conduction bands overlap, by at least 0.22 eV.", "With spin–orbit coupling it has no gap, as the valence and conduction bands overlap by at least 0.52 eV. Without it there is none, as they overlap by at least 0.22 eV. The two overlaps come from different k-points, so a change in them needn't all be the coupling's."], "on_the_method": {"known_error": "On compounds with a large volume per atom in our tests, it missed measured formation enthalpies by 0.06 eV per atom and volumes by 1.7% on average. Its competing phases and elements may have used any of our builds. Put on one zero, their energies agreed within 0.13 meV per atom in nine of ten, but about one magnetic run in fifty ended in another state."}}, "run_times": {"relaxation_and_ground_state": ["The learned potential PET-MAD, first guess at the structure, which DFT may not use (5 atoms): 13 s on 4 vCPUs (Intel Xeon).", "Our DFT code, r²SCAN+rVV10 single point, 5 runs (5 atoms): from 7 s (288 k-points, light settings) to 15 s (847 k-points) on 4 vCPUs (AMD EPYC), summing to 56 s.", "Our DFT code, r²SCAN+rVV10 relaxation (5 atoms, 320 k-points, 5 steps): 19 s on 4 vCPUs (AMD EPYC).", "Our DFT code, r²SCAN+rVV10 single point with band energies, 2 runs (5 atoms, 450 k-points): 11 s (bands at 202 k-points) and 15 s (bands at 679 k-points) on 16 vCPUs (AMD EPYC).", "Our DFT code, r²SCAN+rVV10 single point with band energies (5 atoms, 450 k-points, bands at 9 k-points): 12 s on 4 vCPUs (AMD EPYC).", "Our DFT code, r²SCAN+rVV10 single point with density of states (5 atoms, 196 k-points, 1,568-point k-mesh for the density of states): 15 s on 4 vCPUs (AMD EPYC).", "Our DFT code, r²SCAN+rVV10+SOC single point with density of states (5 atoms, 196 k-points, 1,568-point k-mesh for the density of states): 17 s on 16 vCPUs (AMD EPYC).", "Our DFT code, r²SCAN+rVV10+SOC single point with band energies (5 atoms, 196 k-points, bands at 9 k-points): 8 s on 16 vCPUs (AMD EPYC).", "Together these used 21 vCPU-minutes."]}}